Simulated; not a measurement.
{"material": "amorphous Si₈₄Zr₁₆ oxynitride with 57% N", "family": "silicate glasses and oxynitrides", "design": {"base": "Si", "second": "Zr", "second_percent": 16, "third": null, "third_percent": 0, "fourth": null, "fourth_percent": 0, "nitrogen": 57}, "nominal_atomic_percent": {"N": 34.7, "O": 26.18, "Si": 32.86, "Zr": 6.26}, "method": "The learned potential PET-MAD-S 1.6 cooled 6 melts of about 99 atoms (starting temperature 3500 to 4300 K) at 76 to 94 K/ps, with its pressure corrected to DFT's, to 45% of their starting temperature, and then to 300 K in a few ps. r²SCAN+rVV10 then relaxed each glass's atoms and volume at 0 K. Springs kept the hot anions from pairing. So fast a quench leaves more disorder than a real glass has, and the composition may really crystallise or unmix. VASP then calculated the cells in r²SCAN+rVV10 at one k-point, without spin. A cell counts as relaxed if no force is over 0.15 eV/Å. A learned potential proposes how the ions follow a strain or a field, and directions in which it slides are pinned. That can leave one cell's modulus a fifth too high. The moduli are Voigt's averages, an upper bound. Neighbours are counted within 1.32 times the cation's usual distance to its three nearest anions, and their means are over the cations. The mean bond length averages each kind of bond's median. The formation energy is from the elements' crystals and molecules, whose runs had their own cutoff and k-meshes, with no correction. The electrons' responses are plain r²SCAN's. The spectrum is of independent electrons on a finer mesh, with the empty bands raised by HSE06's shift. Tauc's line is fitted where α is 30,000 to 200,000 per cm, and no gap is given where it ends well below the cells' lowest transitions. The index is at 633 nm, from ε∞ in a finite field, with that spectrum's dispersion.", "check_against_measurements": {"summary": "Against measurements on dense films and bulk glasses of oxides and oxynitrides, this method's mean error, and its root-mean-square error in a change, were: density 1% low and 5% (45 cases); Young's modulus 18% low and 21% (29 cases); index 1% high and 3% (34 cases); dielectric constant κ 3% low and 37% (76 cases); Tauc gap 13% low and 23% (31 cases, and 1 with no value). Over amorphous materials of all sorts, they were 1% high and 2% for 50 bond lengths, and 1% high and 13% for 53 coordination numbers. No formation energy or thermal conductivity was compared.", "properties": {"density": {"bar": "met", "least_change_taken_as_resolved": "12%"}, "Young's modulus": {"bar": "missed, with an error in a change of 21% (23% among films), against a bar of 11% and 64% for predicting no change", "least_change_taken_as_resolved": "26%"}, "refractive index": {"bar": "missed, with an error in a change of 4.1% among films, against a bar of 3.5% and 19% for predicting no change", "least_change_taken_as_resolved": "7%"}, "dielectric constant κ": {"bar": "missed, with an error in a change of 37% (45% among films), against a bar of 15% and 90% for predicting no change", "least_change_taken_as_resolved": "57%"}, "Tauc gap": {"bar": "missed, with an error in a change of 23%, against a bar of 9% and 39% for predicting no change", "least_change_taken_as_resolved": "26%"}, "mean bond length": {"bar": "missed, with an error in a change of 2.7% among films, against a bar of 2% and 22% for predicting no change", "least_change_taken_as_resolved": "4%"}, "mean coordination number": {"bar": "missed, with an error in a change of 13% (15% among films), against a bar of 10% and 69% for predicting no change", "least_change_taken_as_resolved": "17%"}}}, "density_g_per_cm3": {"mean": 3.237, "standard_error": 0.037, "cells": 6}, "youngs_modulus_gpa": {"mean": 153.368, "standard_error": 7.25, "cells": 6}, "refractive_index": {"mean": 1.94, "standard_error": 0.015, "cells": 4}, "static_dielectric_constant": {"mean": 8.8, "standard_error": 0.431, "cells": 4}, "tauc_gap_ev": {"mean": 4.001, "standard_error": 0.071, "cells": 4}, "mean_coordination": {"mean": 4.228, "standard_error": 0.012, "cells": 6}, "mean_bond_length_angstrom": {"mean": 1.793, "standard_error": 0.003, "cells": 6}, "formation_energy_ev_per_atom": {"mean": -1.881, "standard_error": 0.011, "cells": 6}, "reuss_lower_bound_on_youngs_modulus_gpa": 136.225, "neighbours": {"N": {"Si": {"number": 2.485, "median_distance_angstrom": 1.732}, "Zr": {"number": 0.587, "median_distance_angstrom": 2.169}}, "O": {"Si": {"number": 1.71, "median_distance_angstrom": 1.634}, "Zr": {"number": 0.535, "median_distance_angstrom": 2.124}}, "Si": {"N": {"number": 2.626, "median_distance_angstrom": 1.732}, "O": {"number": 1.359, "median_distance_angstrom": 1.634}}, "Zr": {"N": {"number": 3.27, "median_distance_angstrom": 2.169}, "O": {"number": 2.243, "median_distance_angstrom": 2.124}}}, "spectrum": {"note": "Near and below the gap it includes the defect states that so fast a quench leaves.", "photon_energy_ev": [3.0, 3.5, 4.0, 4.5, 5.0, 5.5, 6.0, 6.5, 7.0], "epsilon_2": [0.0, 0.001, 0.023, 0.264, 0.632, 1.19, 1.615, 1.848, 2.151]}, "notes_on_the_results": {"remarks": ["HSE06's highest filled and lowest empty levels at Γ, which may be a defect's, lie 4.32, 4.09, 4.09, 3.58 eV apart in the cells. It puts the six levels on each side of the gap 0.98 eV further apart, on average, than r²SCAN does.", "Tauc's line is fitted to the cells' mean r²SCAN spectrum of independent electrons, raised by that much, where α is 30,000 to 200,000 cm⁻¹. α first reaches 10,000 cm⁻¹ at 4.30 eV and 100,000 cm⁻¹ at 5.25 eV.", "The cells' own indices are 1.970, 1.928, 1.959, 1.904, and those cells' mean density is 3.244 g/cm³."]}, "run_times": ["melt and quench on the learned potential PET-MAD-S 1.6 (with VASP's single points, to correct its pressure), 6 runs (97 to 105 atoms): 6,334 to 7,183 s each on 4 vCPUs (AMD EPYC).", "r²SCAN+rVV10 relaxation in VASP, 6 runs (97 to 105 atoms): 277 to 836 s each on 16 vCPUs (AMD EPYC).", "r²SCAN response to a field in VASP, 4 runs (97 to 100 atoms): 1,134 to 1,876 s each on 16 vCPUs (AMD EPYC).", "r²SCAN+rVV10 force constants in VASP, 4 runs (97 to 100 atoms): 482 to 696 s each on 16 vCPUs (AMD EPYC).", "r²SCAN+rVV10 elastic constants in VASP, 6 runs (97 to 105 atoms): 414 to 999 s each on 16 vCPUs (AMD EPYC).", "HSE06 levels in VASP, 4 runs (97 to 100 atoms): 110 to 177 s each on 16 vCPUs (AMD EPYC).", "r²SCAN optical spectrum in VASP, 4 runs (97 to 100 atoms): 297 to 399 s each on 16 vCPUs (AMD EPYC, Intel Xeon)."]}